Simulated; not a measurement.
{"material": "amorphous Lu₂O₃ on InGaSb₂", "family": "amorphous insulators on silicon, germanium and other cubic channels", "design": {"channel": "InGaSb2", "host": "Lu", "guest": null, "share": 0.5, "nitrogen": 0}, "what": "one periodic stack of amorphous Lu₂O₃ and InGaSb₂(001), with two interfaces", "formula": "Ga24In24Lu64O108Sb40", "method": "A stack is periodic, with two abrupt interfaces on InGaSb₂(001), and has no native oxide, interlayer, hydrogen or fixed charge. Both of the channel's faces end in Ga and In. The insulator has just enough extra anions to take the electrons of the faces' cut bonds. The channel is an unstrained, ordered cell of eight atoms, and not a random alloy. The insulator was melted and quenched between the faces by the learned potential PET-MAD, with every mass set to 25 u, under restraints that keep the channel whole, its back bonds free of anions, the anions apart and the film unpolarised. Then r²SCAN relaxed it for up to about eight steps at one k-point, with the channel's inner planes held, and lined up the two sides by the potentials at their atoms. The insulator's edges are medians over 6 cells of the glass alone, which PET-MAD quenched and r²SCAN relaxed. They are from PBE0 with 1/ε∞ of exact exchange, in one snapshot of PET-MAD's zero-point and 300 K vibrations. The channel's edges are HSE06's at r²SCAN's lattice, with the valence edge raised as spin–orbit coupling raises r²SCAN's. The code is our DFT code, but for the channel's lattice and spin–orbit shift and the glass's ε∞, which are VASP's.", "check_against_measurements": {"summary": "This method failed its check, against internal photoemission from one group on 12 channels and photoemission from seven groups on silicon. Between channels, a change in the insulator's conduction edge over the channel's valence edge was 0.68 eV off (root mean square), where 0.5 was allowed and predicting no change gives 0.70. A change of insulator was 0.69 eV off for electrons, against 0.64, and 0.87 for holes, against 0.92. Without silica, both were about twice as far off as predicting no change. Against internal photoemission, the conduction edges of insulators other than silica lay 0.5 eV too low on silicon, on average, and 0.5 eV too high on germanium. Barriers for holes were 0.7 eV too high on average, and Al₂O₃'s and HfO₂'s on silicon 0.9 to 2.3 eV too high. Nine of the alloy channels weren't compared, SiGe among them. The channel's gap, which the barrier for electrons subtracts, is unchecked, as are the density, the permittivity and the bonds.", "properties": {}}, "caveats": ["The potential feels no long-range field, and it sets where the ions near the interface end up, and so the interface's dipole. Melting eight pairs again in r²SCAN moved their mean barriers by up to 0.7 eV, and the standard errors leave that out.", "A stack has a gap if r²SCAN gives it over 0.3 eV at its one k-point. The others are averaged in, and the mean is unsound if they are the majority.", "By our own rule, a cell is partly crystallised if its cations' strongest Bragg peak is over half a perfect crystal's. Glassy ones have 0.15 to 0.4 of it, and some lie between.", "The hybrid's gaps of these glasses can miss those of real films by about 2 eV either way. Silica's is 9.9 eV against a measured 8.9 (Afanas'ev and Stesmans, 2000)."], "caution": "Some of these results are doubtful; see the notes after them.", "this_stack": {"electron_barrier_ev": 2.342, "hole_barrier_ev": 3.032, "r2scan_gap_at_one_k_point_ev": 0.931}, "mean_of_all_stacks": {"electron_barrier_ev": 2.675, "hole_barrier_ev": 2.699, "percent_with_a_gap": 90.0}, "partly_crystallised": false, "strongest_bragg_peak_of_the_cations": 0.233, "mean_atom_of_the_channel_faces": {"bonds_to_insulator_anions": 2.25, "bonds_to_insulator_cations": 0.188, "bonds_along_the_face": 0.0, "share_with_under_four_bonds": 0.0}, "largest_force_left_ev_angstrom": 0.069, "quench_ps": 14.4, "structure_from_learned_potential": {"lattice_angstrom": [[12.697, 0.0, 0.0], [0.0, 12.697, 0.0], [0.0, 0.0, 32.15]], "sites_fractional": [["Ga", 0.03, 0.0379, 0.4983], ["In", 0.2318, 0.2473, 0.4844], ["Ga", 0.961, 0.4738, 0.4828], ["In", 0.3134, 0.7876, 0.5067], ["Ga", 0.4739, 0.0115, 0.4921], ["In", 0.7697, 0.2399, 0.4801], ["Ga", 0.5446, 0.5205, 0.4917], ["In", 0.7296, 0.7626, 0.486], ["Sb", 0.1089, 0.3818, 0.4369], ["Sb", 0.3758, 0.1318, 0.4401], ["Sb", 0.1293, 0.8729, 0.4584], ["Sb", 0.3875, 0.6251, 0.4514], ["Sb", 0.6182, 0.3684, 0.4424], ["Sb", 0.899, 0.107, 0.4387], ["Sb", 0.5975, 0.8901, 0.441], ["Sb", 0.8805, 0.6392, 0.444], ["Ga", 0.9999, 0.2481, 0.3917], ["In", 0.2419, 0.9918, 0.3964], ["Ga", 0.0071, 0.7551, 0.3973], ["In", 0.255, 0.5077, 0.3951], ["Ga", 0.5011, 0.2521, 0.3931], ["In", 0.7465, 0.9961, 0.3932], ["Ga", 0.4963, 0.7459, 0.3953], ["In", 0.7513, 0.5031, 0.3955], ["Sb", 0.1164, 0.125, 0.3456], ["Sb", 0.3836, 0.375, 0.3456], ["Sb", 0.1164, 0.625, 0.3456], ["Sb", 0.3836, 0.875, 0.3456], ["Sb", 0.6164, 0.125, 0.3456], ["Sb", 0.8836, 0.375, 0.3456], ["Sb", 0.6164, 0.625, 0.3456], ["Sb", 0.8836, 0.875, 0.3456], ["Ga", 0.0, 0.0, 0.2962], ["In", 0.25, 0.25, 0.2962], ["Ga", 0.0, 0.5, 0.2962], ["In", 0.25, 0.75, 0.2962], ["Ga", 0.5, 0.0, 0.2962], ["In", 0.75, 0.25, 0.2962], ["Ga", 0.5, 0.5, 0.2962], ["In", 0.75, 0.75, 0.2962], ["Sb", 0.1164, 0.375, 0.2468], ["Sb", 0.3836, 0.125, 0.2468], ["Sb", 0.1164, 0.875, 0.2468], ["Sb", 0.3836, 0.625, 0.2468], ["Sb", 0.6164, 0.375, 0.2468], ["Sb", 0.8836, 0.125, 0.2468], ["Sb", 0.6164, 0.875, 0.2468], ["Sb", 0.8836, 0.625, 0.2468], ["Ga", 0.0, 0.25, 0.1975], ["In", 0.25, 0.0, 0.1975], ["Ga", 0.0, 0.75, 0.1975], ["In", 0.25, 0.5, 0.1975], ["Ga", 0.5, 0.25, 0.1975], ["In", 0.75, 0.0, 0.1975], ["Ga", 0.5, 0.75, 0.1975], ["In", 0.75, 0.5, 0.1975], ["Sb", 0.1164, 0.125, 0.1481], ["Sb", 0.3836, 0.375, 0.1481], ["Sb", 0.1164, 0.625, 0.1481], ["Sb", 0.3836, 0.875, 0.1481], ["Sb", 0.6164, 0.125, 0.1481], ["Sb", 0.8836, 0.375, 0.1481], ["Sb", 0.6164, 0.625, 0.1481], ["Sb", 0.8836, 0.875, 0.1481], ["Ga", 0.004, 0.9976, 0.0982], ["In", 0.261, 0.2408, 0.0977], ["Ga", 0.9961, 0.5041, 0.1025], ["In", 0.25, 0.753, 0.0961], ["Ga", 0.5124, 0.9975, 0.0957], ["In", 0.7491, 0.2497, 0.0971], ["Ga", 0.5134, 0.4947, 0.0957], ["In", 0.744, 0.7551, 0.0992], ["Sb", 0.1141, 0.3751, 0.0572], ["Sb", 0.4029, 0.131, 0.0442], ["Sb", 0.0953, 0.8568, 0.0484], ["Sb", 0.4076, 0.6507, 0.0418], ["Sb", 0.6045, 0.353, 0.0454], ["Sb", 0.8891, 0.1217, 0.0466], ["Sb", 0.6094, 0.8607, 0.0438], ["Sb", 0.8825, 0.6248, 0.0547], ["Ga", 0.0345, 0.2353, 0.0031], ["In", 0.238, 0.0003, 0.0187], ["Ga", 0.9834, 0.7064, 0.9881], ["In", 0.2446, 0.5188, 0.0183], ["Ga", 0.4527, 0.2249, 0.9679], ["In", 0.7925, 0.9426, 0.007], ["Ga", 0.4841, 0.7525, 0.9659], ["In", 0.7802, 0.4588, 0.0143], ["O", 0.0136, 0.4735, 0.8964], ["O", 0.9903, 0.667, 0.8208], ["O", 0.562, 0.1648, 0.94], ["Lu", 0.6448, 0.0047, 0.6558], ["O", 0.6337, 0.6339, 0.4967], ["O", 0.1763, 0.173, 0.7291], ["Lu", 0.1783, 0.7706, 0.6829], ["O", 0.8939, 0.3863, 0.9747], ["Lu", 0.3323, 0.9115, 0.6], ["O", 0.1606, 0.021, 0.789], ["O", 0.0377, 0.5147, 0.5286], ["O", 0.0402, 0.6624, 0.6859], ["O", 0.9195, 0.602, 0.9494], ["Lu", 0.0921, 0.0436, 0.8557], ["Lu", 0.6084, 0.004, 0.9219], ["Lu", 0.5775, 0.6536, 0.7578], ["O", 0.4991, 0.8898, 0.9495], ["O", 0.0969, 0.3815, 0.6933], ["Lu", 0.3397, 0.6405, 0.6167], ["O", 0.8898, 0.9595, 0.6264], ["O", 0.6855, 0.2543, 0.7285], ["Lu", 0.937, 0.8936, 0.9218], ["Lu", 0.9646, 0.6069, 0.577], ["O", 0.5892, 0.6684, 0.9457], ["Lu", 0.3552, 0.9111, 0.9105], ["Lu", 0.4825, 0.9401, 0.8217], ["O", 0.1912, 0.9942, 0.602], ["O", 0.6535, 0.3989, 0.8901], ["Lu", 0.5885, 0.9251, 0.5681], ["O", 0.1055, 0.6106, 0.9918], ["O", 0.4614, 0.2774, 0.5912], ["Lu", 0.3084, 0.3193, 0.6066], ["O", 0.2581, 0.9928, 0.8623], ["O", 0.5665, 0.6375, 0.8559], ["O", 0.3324, 0.8069, 0.6543], ["Lu", 0.5599, 0.1705, 0.7668], ["O", 0.363, 0.3958, 0.6642], ["O", 0.9803, 0.0443, 0.5536], ["O", 0.0799, 0.871, 0.8479], ["O", 0.2291, 0.4919, 0.9507], ["Lu", 0.0325, 0.6816, 0.7522], ["O", 0.5907, 0.422, 0.6761], ["O", 0.713, 0.1159, 0.8857], ["Lu", 0.6676, 0.8961, 0.7479], ["O", 0.3624, 0.9157, 0.7689], ["O", 0.609, 0.0177, 0.785], ["Lu", 0.1509, 0.072, 0.6663], ["O", 0.8956, 0.9921, 0.8619], ["O", 0.7501, 0.646, 0.6231], ["O", 0.009, 0.184, 0.8281], ["O", 0.8343, 0.7722, 0.6774], ["O", 0.6901, 0.596, 0.7107], ["Lu", 0.9893, 0.6538, 0.8907], ["O", 0.5522, 0.463, 0.779], ["O", 0.1282, 0.5399, 0.7638], ["Lu", 0.8699, 0.5488, 0.8118], ["Lu", 0.1453, 0.5312, 0.8314], ["O", 0.829, 0.4066, 0.6867], ["O", 0.1799, 0.1868, 0.876], ["O", 0.9743, 0.8385, 0.7558], ["Lu", 0.4027, 0.6612, 0.8654], ["O", 0.6371, 0.8472, 0.6286], ["O", 0.9346, 0.2879, 0.5818], ["O", 0.3104, 0.0115, 0.6917], ["Lu", 0.0352, 0.9185, 0.5972], ["Lu", 0.304, 0.076, 0.7557], ["O", 0.0545, 0.767, 0.9381], ["O", 0.9534, 0.5092, 0.6316], ["O", 0.7205, 0.6258, 0.7982], ["Lu", 0.6013, 0.1872, 0.5761], ["O", 0.3701, 0.8212, 0.8488], ["O", 0.6714, 0.3509, 0.5989], ["O", 0.2553, 0.9845, 0.9537], ["O", 0.5676, 0.7993, 0.7936], ["O", 0.228, 0.3978, 0.8539], ["O", 0.0043, 0.4201, 0.8156], ["O", 0.0277, 0.0503, 0.9202], ["Lu", 0.2049, 0.671, 0.9418], ["O", 0.419, 0.9097, 0.5295], ["Lu", 0.6687, 0.618, 0.5633], ["Lu", 0.3472, 0.1451, 0.8642], ["O", 0.9083, 0.5559, 0.7449], ["O", 0.7006, 0.0382, 0.5925], ["Lu", 0.739, 0.0264, 0.8294], ["Lu", 0.0446, 0.4591, 0.9619], ["O", 0.8395, 0.1022, 0.7838], ["O", 0.0745, 0.2853, 0.9471], ["O", 0.1182, 0.1478, 0.5087], ["O", 0.753, 0.2135, 0.544], ["O", 0.3077, 0.7593, 0.5702], ["O", 0.4751, 0.9951, 0.6155], ["Lu", 0.8297, 0.1454, 0.7191], ["Lu", 0.807, 0.3782, 0.5593], ["O", 0.7985, 0.9928, 0.9443], ["O", 0.703, 0.794, 0.551], ["O", 0.7625, 0.9893, 0.7045], ["Lu", 0.4626, 0.4328, 0.7162], ["Lu", 0.1161, 0.5257, 0.6542], ["O", 0.633, 0.9119, 0.8656], ["O", 0.8164, 0.5464, 0.5532], ["Lu", 0.0071, 0.4179, 0.748], ["Lu", 0.3241, 0.3831, 0.9155], ["O", 0.8551, 0.7721, 0.8841], ["Lu", 0.6168, 0.6921, 0.6608], ["Lu", 0.7662, 0.6734, 0.9385], ["Lu", 0.8298, 0.4279, 0.9134], ["O", 0.5644, 0.4858, 0.5467], ["O", 0.4439, 0.5979, 0.724], ["O", 0.3172, 0.5852, 0.814], ["Lu", 0.1837, 0.4761, 0.5573], ["O", 0.5668, 0.788, 0.7123], ["Lu", 0.5169, 0.4372, 0.6078], ["Lu", 0.8699, 0.1214, 0.9083], ["Lu", 0.0605, 0.3108, 0.8694], ["O", 0.4627, 0.0285, 0.8831], ["O", 0.3199, 0.4141, 0.7552], ["O", 0.1318, 0.3793, 0.6084], ["O", 0.4379, 0.2912, 0.8581], ["O", 0.4169, 0.1116, 0.8033], ["Lu", 0.6455, 0.4981, 0.8346], ["O", 0.2275, 0.3066, 0.545], ["O", 0.2514, 0.613, 0.6761], ["O", 0.4615, 0.3717, 0.9568], ["Lu", 0.0412, 0.1295, 0.7645], ["Lu", 0.0859, 0.218, 0.5703], ["Lu", 0.8565, 0.1133, 0.5946], ["Lu", 0.8046, 0.8113, 0.6123], ["O", 0.0469, 0.1673, 0.6306], ["Lu", 0.3788, 0.4211, 0.8201], ["O", 0.1437, 0.1392, 0.0054], ["Lu", 0.2841, 0.5938, 0.7457], ["O", 0.528, 0.0099, 0.7049], ["O", 0.5629, 0.0687, 0.5299], ["O", 0.8332, 0.1997, 0.6527], ["O", 0.6607, 0.2187, 0.8177], ["O", 0.5148, 0.6173, 0.6172], ["O", 0.8039, 0.566, 0.8746], ["Lu", 0.7173, 0.4349, 0.7354], ["Lu", 0.9319, 0.8439, 0.8202], ["O", 0.8593, 0.8005, 0.9742], ["Lu", 0.2283, 0.8689, 0.812], ["O", 0.7749, 0.413, 0.7983], ["Lu", 0.4301, 0.1256, 0.665], ["Lu", 0.9669, 0.323, 0.6478], ["O", 0.5934, 0.167, 0.646], ["O", 0.9825, 0.0659, 0.7091], ["Lu", 0.1766, 0.1333, 0.9412], ["Lu", 0.8453, 0.2585, 0.8118], ["O", 0.1629, 0.6402, 0.8813], ["Lu", 0.5595, 0.4951, 0.9339], ["O", 0.3398, 0.487, 0.5862], ["O", 0.2741, 0.1967, 0.6497], ["O", 0.9557, 0.7738, 0.5828], ["O", 0.7211, 0.5137, 0.9551], ["Lu", 0.5975, 0.2427, 0.8788], ["Lu", 0.8546, 0.5994, 0.6783], ["Lu", 0.6939, 0.2973, 0.6609], ["O", 0.1994, 0.7507, 0.7488], ["O", 0.9342, 0.2671, 0.75], ["O", 0.4261, 0.4973, 0.8857], ["O", 0.3311, 0.2129, 0.9333], ["O", 0.8779, 0.2819, 0.8815], ["Lu", 0.2562, 0.3068, 0.7053], ["O", 0.0816, 0.8992, 0.6635], ["O", 0.4154, 0.2157, 0.7238], ["Lu", 0.6817, 0.7629, 0.841], ["O", 0.3608, 0.7304, 0.9296], ["Lu", 0.9267, 0.9076, 0.6962], ["Lu", 0.4194, 0.8818, 0.7073], ["O", 0.1449, 0.6039, 0.5967], ["O", 0.8611, 0.3748, 0.4957], ["O", 0.7724, 0.8679, 0.7994]]}, "structure_after_r2scan": {"lattice_angstrom": [[12.697, 0.0, 0.0], [0.0, 12.697, 0.0], [0.0, 0.0, 32.15]], "sites_fractional": [["Ga", 0.0264, 0.0401, 0.499], ["In", 0.2226, 0.2498, 0.4849], ["Ga", 0.9535, 0.4827, 0.4856], ["In", 0.3106, 0.7879, 0.5066], ["Ga", 0.465, 0.0175, 0.4925], ["In", 0.7702, 0.248, 0.4821], ["Ga", 0.5435, 0.5309, 0.4874], ["In", 0.7272, 0.7746, 0.4808], ["Sb", 0.101, 0.3858, 0.4381], ["Sb", 0.3701, 0.1388, 0.4402], ["Sb", 0.1279, 0.875, 0.4593], ["Sb", 0.3856, 0.6321, 0.4494], ["Sb", 0.6161, 0.3693, 0.4429], ["Sb", 0.8962, 0.1124, 0.4399], ["Sb", 0.5903, 0.9004, 0.4392], ["Sb", 0.8796, 0.6447, 0.4428], ["Ga", 0.0008, 0.249, 0.3916], ["In", 0.2413, 0.9923, 0.397], ["Ga", 0.0103, 0.7567, 0.397], ["In", 0.2526, 0.505, 0.3957], ["Ga", 0.5014, 0.2523, 0.3929], ["In", 0.7486, 0.999, 0.3931], ["Ga", 0.4978, 0.749, 0.3943], ["In", 0.751, 0.5034, 0.3958], ["Sb", 0.1164, 0.125, 0.3456], ["Sb", 0.3836, 0.375, 0.3456], ["Sb", 0.1164, 0.625, 0.3456], ["Sb", 0.3836, 0.875, 0.3456], ["Sb", 0.6164, 0.125, 0.3456], ["Sb", 0.8836, 0.375, 0.3456], ["Sb", 0.6164, 0.625, 0.3456], ["Sb", 0.8836, 0.875, 0.3456], ["Ga", 0.0, 0.0, 0.2962], ["In", 0.25, 0.25, 0.2962], ["Ga", 0.0, 0.5, 0.2962], ["In", 0.25, 0.75, 0.2962], ["Ga", 0.5, 0.0, 0.2962], ["In", 0.75, 0.25, 0.2962], ["Ga", 0.5, 0.5, 0.2962], ["In", 0.75, 0.75, 0.2962], ["Sb", 0.1164, 0.375, 0.2468], ["Sb", 0.3836, 0.125, 0.2468], ["Sb", 0.1164, 0.875, 0.2468], ["Sb", 0.3836, 0.625, 0.2468], ["Sb", 0.6164, 0.375, 0.2468], ["Sb", 0.8836, 0.125, 0.2468], ["Sb", 0.6164, 0.875, 0.2468], ["Sb", 0.8836, 0.625, 0.2468], ["Ga", 0.0, 0.25, 0.1975], ["In", 0.25, 0.0, 0.1975], ["Ga", 0.0, 0.75, 0.1975], ["In", 0.25, 0.5, 0.1975], ["Ga", 0.5, 0.25, 0.1975], ["In", 0.75, 0.0, 0.1975], ["Ga", 0.5, 0.75, 0.1975], ["In", 0.75, 0.5, 0.1975], ["Sb", 0.1164, 0.125, 0.1481], ["Sb", 0.3836, 0.375, 0.1481], ["Sb", 0.1164, 0.625, 0.1481], ["Sb", 0.3836, 0.875, 0.1481], ["Sb", 0.6164, 0.125, 0.1481], ["Sb", 0.8836, 0.375, 0.1481], ["Sb", 0.6164, 0.625, 0.1481], ["Sb", 0.8836, 0.875, 0.1481], ["Ga", 0.0033, 0.9964, 0.0984], ["In", 0.2604, 0.2398, 0.0986], ["Ga", 0.9969, 0.5028, 0.1028], ["In", 0.2498, 0.7518, 0.0957], ["Ga", 0.5107, 0.9963, 0.0974], ["In", 0.7489, 0.2477, 0.0974], ["Ga", 0.5121, 0.4934, 0.0966], ["In", 0.7426, 0.7559, 0.1002], ["Sb", 0.1091, 0.3687, 0.0581], ["Sb", 0.3967, 0.1236, 0.0463], ["Sb", 0.0876, 0.8488, 0.0496], ["Sb", 0.4007, 0.6402, 0.0409], ["Sb", 0.5957, 0.3465, 0.0478], ["Sb", 0.881, 0.1124, 0.0471], ["Sb", 0.5979, 0.854, 0.0468], ["Sb", 0.8728, 0.6163, 0.0561], ["Ga", 0.0256, 0.2277, 0.0055], ["In", 0.2315, 0.9932, 0.0216], ["Ga", 0.9633, 0.694, 0.9884], ["In", 0.2318, 0.5127, 0.0163], ["Ga", 0.4347, 0.2126, 0.9704], ["In", 0.7781, 0.9316, 0.0091], ["Ga", 0.4642, 0.7344, 0.9644], ["In", 0.7679, 0.452, 0.0149], ["O", 0.9919, 0.4618, 0.8967], ["O", 0.9615, 0.6588, 0.8211], ["O", 0.5445, 0.1522, 0.9426], ["Lu", 0.6368, 0.0067, 0.6548], ["O", 0.645, 0.6341, 0.4885], ["O", 0.1647, 0.166, 0.7292], ["Lu", 0.1634, 0.7605, 0.6852], ["O", 0.8765, 0.3765, 0.9751], ["Lu", 0.3238, 0.9087, 0.6002], ["O", 0.1503, 0.0171, 0.7911], ["O", 0.0462, 0.5236, 0.5266], ["O", 0.0256, 0.6515, 0.687], ["O", 0.8996, 0.5902, 0.9503], ["Lu", 0.0715, 0.0303, 0.8571], ["Lu", 0.589, 0.9891, 0.9235], ["Lu", 0.5643, 0.6575, 0.7541], ["O", 0.4821, 0.8732, 0.9513], ["O", 0.0815, 0.3758, 0.6939], ["Lu", 0.3257, 0.6393, 0.6185], ["O", 0.8832, 0.9602, 0.6251], ["O", 0.6713, 0.2169, 0.7278], ["Lu", 0.9132, 0.8819, 0.9231], ["Lu", 0.9724, 0.6112, 0.5753], ["O", 0.5675, 0.656, 0.9385], ["Lu", 0.337, 0.8947, 0.9116], ["Lu", 0.4645, 0.9328, 0.8226], ["O", 0.184, 0.9937, 0.6026], ["O", 0.6344, 0.3868, 0.8907], ["Lu", 0.5794, 0.9295, 0.5666], ["O", 0.0886, 0.6007, 0.992], ["O", 0.4606, 0.2918, 0.5855], ["Lu", 0.3097, 0.3174, 0.608], ["O", 0.237, 0.9765, 0.8659], ["O", 0.5396, 0.6208, 0.8432], ["O", 0.3146, 0.8024, 0.6549], ["Lu", 0.5486, 0.181, 0.772], ["O", 0.3567, 0.386, 0.6669], ["O", 0.9736, 0.0445, 0.5537], ["O", 0.0608, 0.8609, 0.8443], ["O", 0.2123, 0.4827, 0.9501], ["Lu", 0.0143, 0.671, 0.7544], ["O", 0.5958, 0.4157, 0.6942], ["O", 0.6921, 0.0993, 0.8885], ["Lu", 0.644, 0.9002, 0.7467], ["O", 0.3479, 0.9116, 0.7693], ["O", 0.5882, 0.0173, 0.7868], ["Lu", 0.1402, 0.0635, 0.6685], ["O", 0.8757, 0.9802, 0.8634], ["O", 0.7431, 0.6469, 0.6171], ["O", 0.9934, 0.1726, 0.8298], ["O", 0.8326, 0.7702, 0.67], ["O", 0.6878, 0.6112, 0.7053], ["Lu", 0.9655, 0.6435, 0.8905], ["O", 0.5085, 0.3825, 0.7897], ["O", 0.1067, 0.5284, 0.7662], ["Lu", 0.8472, 0.5339, 0.8143], ["Lu", 0.1228, 0.5135, 0.8335], ["O", 0.8296, 0.3995, 0.6897], ["O", 0.1603, 0.171, 0.8795], ["O", 0.9541, 0.827, 0.7553], ["Lu", 0.3837, 0.6438, 0.8633], ["O", 0.6343, 0.852, 0.6255], ["O", 0.9328, 0.2829, 0.5843], ["O", 0.2999, 0.0089, 0.693], ["Lu", 0.0298, 0.9196, 0.5968], ["Lu", 0.2926, 0.0731, 0.7576], ["O", 0.0307, 0.756, 0.9384], ["O", 0.9441, 0.5063, 0.6278], ["O", 0.6931, 0.5915, 0.7913], ["Lu", 0.595, 0.1938, 0.5758], ["O", 0.3524, 0.8075, 0.8483], ["O", 0.6683, 0.3648, 0.6036], ["O", 0.2419, 0.9699, 0.9566], ["O", 0.5498, 0.7973, 0.7912], ["O", 0.2015, 0.3791, 0.8574], ["O", 0.9771, 0.4069, 0.816], ["O", 0.0069, 0.0357, 0.9227], ["Lu", 0.1829, 0.6602, 0.9402], ["O", 0.4133, 0.9119, 0.529], ["Lu", 0.6855, 0.6222, 0.5547], ["Lu", 0.3262, 0.1289, 0.868], ["O", 0.8856, 0.5503, 0.7454], ["O", 0.6922, 0.043, 0.5914], ["Lu", 0.721, 0.0182, 0.8303], ["Lu", 0.0269, 0.449, 0.9617], ["O", 0.8259, 0.0899, 0.7857], ["O", 0.0595, 0.2746, 0.9493], ["O", 0.1163, 0.1467, 0.5115], ["O", 0.7472, 0.2243, 0.546], ["O", 0.3065, 0.7571, 0.5698], ["O", 0.4661, 0.9898, 0.6157], ["Lu", 0.8169, 0.1321, 0.721], ["Lu", 0.8102, 0.3822, 0.5644], ["O", 0.7779, 0.9815, 0.947], ["O", 0.6992, 0.7986, 0.5466], ["O", 0.7527, 0.9772, 0.7038], ["Lu", 0.4501, 0.4035, 0.7227], ["Lu", 0.1059, 0.5165, 0.654], ["O", 0.6119, 0.8954, 0.8663], ["O", 0.8294, 0.5482, 0.5475], ["Lu", 0.9846, 0.41, 0.7472], ["Lu", 0.3062, 0.3662, 0.9166], ["O", 0.8319, 0.7633, 0.8847], ["Lu", 0.6119, 0.6995, 0.656], ["Lu", 0.746, 0.662, 0.9377], ["Lu", 0.8098, 0.4173, 0.914], ["O", 0.5623, 0.5068, 0.544], ["O", 0.4338, 0.5688, 0.7387], ["O", 0.2911, 0.5618, 0.8169], ["Lu", 0.1844, 0.4711, 0.5576], ["O", 0.5488, 0.7839, 0.709], ["Lu", 0.5119, 0.4504, 0.6016], ["Lu", 0.8497, 0.1093, 0.9099], ["Lu", 0.0427, 0.2957, 0.8722], ["O", 0.4442, 0.0139, 0.8855], ["O", 0.291, 0.398, 0.7561], ["O", 0.1326, 0.376, 0.6097], ["O", 0.4133, 0.277, 0.8657], ["O", 0.3976, 0.1075, 0.8072], ["Lu", 0.6128, 0.4679, 0.8304], ["O", 0.2266, 0.3038, 0.5461], ["O", 0.24, 0.6037, 0.679], ["O", 0.4422, 0.3597, 0.9599], ["Lu", 0.0306, 0.1229, 0.7656], ["Lu", 0.0865, 0.2138, 0.5741], ["Lu", 0.8495, 0.1135, 0.5947], ["Lu", 0.8002, 0.8163, 0.6073], ["O", 0.038, 0.1616, 0.6336], ["Lu", 0.3536, 0.3968, 0.8208], ["O", 0.1332, 0.1298, 0.0085], ["Lu", 0.2666, 0.576, 0.7483], ["O", 0.5189, 0.9989, 0.7037], ["O", 0.5521, 0.0757, 0.5305], ["O", 0.8207, 0.1947, 0.654], ["O", 0.6544, 0.207, 0.8228], ["O", 0.4949, 0.6144, 0.6248], ["O", 0.7842, 0.5597, 0.8761], ["Lu", 0.7231, 0.4621, 0.7344], ["Lu", 0.9099, 0.8342, 0.8198], ["O", 0.837, 0.7882, 0.9757], ["Lu", 0.212, 0.8603, 0.8117], ["O", 0.7531, 0.3979, 0.7979], ["Lu", 0.4201, 0.1206, 0.6677], ["Lu", 0.955, 0.3117, 0.6507], ["O", 0.5776, 0.169, 0.6445], ["O", 0.9756, 0.0555, 0.7105], ["Lu", 0.157, 0.1144, 0.9438], ["Lu", 0.8318, 0.2493, 0.8127], ["O", 0.1367, 0.6298, 0.8807], ["Lu", 0.5401, 0.4796, 0.9346], ["O", 0.3381, 0.4872, 0.5863], ["O", 0.2671, 0.1903, 0.6485], ["O", 0.9534, 0.7764, 0.5797], ["O", 0.7009, 0.5035, 0.9571], ["Lu", 0.5774, 0.2292, 0.882], ["Lu", 0.8506, 0.6045, 0.673], ["Lu", 0.6816, 0.2934, 0.6657], ["O", 0.1831, 0.7391, 0.7512], ["O", 0.9223, 0.2552, 0.7507], ["O", 0.4095, 0.4839, 0.8875], ["O", 0.3117, 0.1976, 0.9376], ["O", 0.8581, 0.2694, 0.8835], ["Lu", 0.237, 0.301, 0.7038], ["O", 0.0727, 0.8926, 0.6639], ["O", 0.405, 0.2112, 0.7258], ["Lu", 0.6577, 0.7515, 0.8395], ["O", 0.3401, 0.7163, 0.929], ["Lu", 0.9162, 0.9003, 0.6959], ["Lu", 0.4026, 0.8775, 0.7072], ["O", 0.144, 0.601, 0.5983], ["O", 0.8655, 0.3751, 0.5003], ["O", 0.7494, 0.8573, 0.7989]]}, "definitions": "The barrier for holes is the channel's valence edge less the insulator's, and that for electrons is the insulator's conduction edge less the channel's. By our own rule, the glass's valence edge passes over one filled level for every 20 anions, which in oxides usually puts it 0.2 to 0.7 eV under the highest, and with nitrogen can put it further. Its conduction edge passes over up to as many empty levels that are spread over fewer than ten atoms.", "notes_on_the_results": {"caveats": ["The channel has next to no gap in this calculation, and any that the real one has would lower the barrier for electrons."]}, "run_times": ["r²SCAN and HSE06 on the channel's crystal in our DFT code (8 atoms): 296 s on 16 vCPUs (Intel Xeon).", "melt, quench and vibrations of the glass with PET-MAD, 6 runs (100 atoms): 776 to 1,995 s each on 4 vCPUs (AMD EPYC, Intel Xeon).", "r²SCAN relaxation of the glass in our DFT code, 6 runs (100 atoms): 135 to 831 s each on 16 vCPUs (AMD EPYC).", "levels of the glass in our DFT code, once with HSE06 and twice with dielectric-dependent PBE0, 6 runs (100 atoms): 531 to 915 s each on 16 vCPUs (AMD EPYC, Intel Xeon).", "melt and quench of the insulator on the channel with PET-MAD, 10 runs (260 atoms): 646 to 1,400 s each on 16 vCPUs (AMD EPYC, Intel Xeon).", "r²SCAN relaxation of the stack in our DFT code, 10 runs (260 atoms): 502 to 1,540 s each on 16 vCPUs (AMD EPYC, Intel Xeon)."]}